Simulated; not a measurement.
{"formula": "Sc(SO4)Cl", "space_group": "P4/nmm", "property": "orbital make-up of the electronic states", "method": {"name": "r²SCAN, with Löwdin's projections of the states", "program": "our DFT code", "known_error": "In our tests on 61 crystals, our DFT code and VASP agreed within 0.05 eV on a centre and 1 point on a share nine times in ten, but another choice of orbitals often changes a share by 10 to 60% of itself, and typically moves a centre by 0.1 eV, or by 0.3 for an early metal's d and 0.7 for a metal's p."}, "notes": ["Our DFT code projects the states on free atoms' orbitals, made orthogonal by Löwdin's method, and our own script averages over energy, so counts and shares are approximate.", "A shell's centre is the mean energy of the middle 80% of its filled states, over all its element's atoms, and its marks are the means around their 10% and 90% points. Its count includes its share of the bonds, so a formally empty shell has one too.", "What a shell has below the lowest energy that is counted, as in the 2s bands of N, O and F, is left out, so its count can be short.", "Energies are from the valence-band top, and states are counted down to −12 eV. A shell may have gaps between its marks, so its centre is a mean and needn't be a level. Weight in a distant band can pull a mark far out, and the centre too.", "The shares of the highest filled and the lowest empty state are means over any states that are degenerate with them. Those within 0.3 eV can differ, since a flatter band nearby can outweigh that state.", "The rest of the states lies in shells that aren't named, such as most elements' outer s, or in no orbital, as between the atoms. Most metals' empty p shells aren't projected on, so their neighbours' counts and shares take in part of that weight.", "The d shell of Sc is wide enough to take in part of the neighbours' states, so its weight in the filled states can be too high.", "The remaining notes are on the crystal's structure and ground state.", "The gap in r²SCAN is typically 20 to 30% too narrow, by our tests."], "structure": {"origin_choice": 2, "cell": {"a": 6.528, "c": 5.018}, "sites": [["Sc", "2c", 0.25, 0.25, 0.1934], ["S", "2a", 0.75, 0.25, 0], ["Cl", "2c", 0.25, 0.25, 0.6827], ["O", "8i", 0.25, 0.5674, 0.1723]], "relaxed_in": "r²SCAN", "starting_structure": "a calculated one, made by putting other elements into a structure from the Materials Project or the Crystallography Open Database and relaxing it with the learned potential PET-OMat"}, "values": {"filled_shells": {"Sc 3d": {"electrons_per_atom": 1.2, "centre_eV": -3.04, "lower_mark_eV": -7.6, "upper_mark_eV": -0.7}, "S 3p": {"electrons_per_atom": 1.2, "centre_eV": -6.33, "lower_mark_eV": -7.0, "upper_mark_eV": -3.8}, "Cl 3p": {"electrons_per_atom": 5.5, "centre_eV": -0.96, "lower_mark_eV": -2.7, "upper_mark_eV": -0.2}, "O 2p": {"electrons_per_atom": 4.9, "centre_eV": -2.96, "lower_mark_eV": -7.0, "upper_mark_eV": -0.4}}, "shares_within_0.3_eV_of_the_valence_band_top_percent": {"O 2p": 57, "Cl 3p": 41, "Sc 3d": 1, "the rest": 1}, "shares_within_0.3_eV_of_the_conduction_band_bottom_percent": {"Sc 3d": 91, "O 2p": 5, "S 3p": 1, "Cl 3p": 1, "the rest": 3}, "shares_of_the_highest_filled_state_percent": {"O 2p": 71, "Cl 3p": 29, "the rest": 1}, "shares_of_the_lowest_empty_state_percent": {"Sc 3d": 92, "O 2p": 4, "the rest": 3}}, "ground_state": {"method": "r²SCAN", "program": "our DFT code", "energy_above_hull_meV_per_atom": 13, "magnetic_order": "none"}, "run_times": {"this_property": ["Our DFT code, r²SCAN single point with density of states (14 atoms, 80 k-points, 891-point k-mesh for the density of states): 12 s on 16 vCPUs (Intel Xeon)."]}}